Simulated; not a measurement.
{"formula": "Sr2O(SO4)", "space_group": "C2/m", "property": "effective masses", "method": {"name": "r²SCAN without spin–orbit coupling or phonons, as the bare bands' conductivity masses, averaged over each edge's carriers at 300 K", "program": "The DFT code and BoltzTraP2 26.3.1", "known_error": "In our tests against HSE06 with spin–orbit coupling, r²SCAN's mean masses were 8% off for the electrons of 12 semiconductors and 13% off for the holes of nine, which were mostly too light."}, "notes": ["A carrier's mass is the harmonic mean over directions.", "The distance to the next band is the least at one k-point, among the states within 0.1 eV of the edge.", "Values are capped at 50 mₑ. A heavier mass is only rough, and the interpolation's noise can make it far too light.", "Coordinates of k are in the reciprocal axes of the conventional cell.", "The remaining notes are on the crystal's structure and ground state.", "The gap in r²SCAN is typically 20 to 30% too narrow, by our tests."], "values": {"electron_mass_mₑ": 0.54, "electron_masses_by_direction_mₑ": {"along b": 0.49, "at 13° from [101]": 0.56, "at 22° from c": 0.6}, "electron_density_of_states_mass_mₑ": 0.54, "effective_density_of_conduction_states_at_300_K_per_cm3": 9.9e+18, "conduction_bottom_at": "Γ", "distance_to_the_next_conduction_band_eV": 1.45, "hole_mass_mₑ": 2.5, "hole_masses_by_direction_mₑ": {"along b": 0.84, "at 16° from [10−1]": "over 50", "at 20° from [101]": "over 50"}, "hole_density_of_states_mass_mₑ": 7.4, "effective_density_of_valence_states_at_300_K_per_cm3": 5.1e+20, "valence_top_at": "zone-boundary point k = (1, 0, −0.5)", "distance_to_the_next_valence_band_eV": 0.83}, "structure": {"cell": {"a": 13.262, "b": 5.665, "c": 7.158, "beta": 113.62}, "sites": [["Sr", "4i", 0.0098, 0, 0.2553], ["Sr", "4i", 0.3497, 0, 0.8869], ["S", "4i", 0.3257, 0, 0.3553], ["O", "4g", 0, 0.2486, 0], ["O", "4i", 0.2126, 0, 0.3468], ["O", "4i", 0.4055, 0, 0.5693], ["O", "8j", 0.1593, 0.2858, 0.7534]], "relaxed_in": "r²SCAN", "starting_structure": "a calculated one from the Open Quantum Materials Database"}, "ground_state": {"method": "r²SCAN", "program": "dft", "energy_above_hull_meV_per_atom": 78, "magnetic_order": "none"}, "notes_on_the_results": {"notes": ["Holes, whose edge lies at the zone-boundary point k = (1, 0, −0.5): 0.84 mₑ along b, 58 at 16° from [10−1] and 140 at 20° from [101], with a harmonic mean of 2.47. Their density-of-states mass, with all bands and valleys, is 7.43 mₑ. At the edge's own wavevector, the next band lies 1.00 eV lower. Among the states within 0.1 eV of the edge, that vertical distance falls to about 0.83 eV."]}, "run_times": {"this_property": ["r²SCAN single point with band energies, 5 runs (16 atoms, 48 k-points): from 10 s (bands at 69 k-points) to 20 s (bands at 320 k-points) on 16 vCPUs (AMD EPYC), summing to 63 s.", "BoltzTraP2, band interpolation and Boltzmann transport (16 atoms, 2 bands, 563 irreducible k-points): 6 s on 4 vCPUs (AMD EPYC).", "Together these used 17 vCPU-minutes."]}}